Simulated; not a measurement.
{"formula": "GaTe", "space_group": "C2/m", "property": "a calculation that gave no result", "of": "the optical frequencies, with the atoms that move in each", "method": {"name": "lattice dynamics at Γ, starting from the crystal as relaxed in SCAN", "program": "VASP 6.6.1", "in_general": "The harmonic frequencies at the zone centre of the primitive cell are calculated in the ground state's own method and magnetic order, for a metal or an insulator. They leave out the longitudinal shift, anharmonicity and the rest of the zone, so they can't show that a crystal is stable. Against 15 or more crystals' measurements, r²SCAN's and HSE06's highest frequency was typically 2 or 3% off, more if soft. Our DFT code gives the force constants, or VASP the forces on displaced atoms, from which our own scripts take them. The scripts impose the crystal's symmetry and the acoustic sum rule, and find the modes."}, "notes": ["Its times may leave out other runs that it had begun."], "structure": {"cell": {"a": 18.039, "b": 4.089, "c": 10.708, "beta": 106.56}, "sites": [["Ga", "4i", 0.0622, 0, 0.0829], ["Ga", "4i", 0.2629, 0, 0.6972], ["Ga", "4i", 0.3619, 0, 0.5849], ["Te", "4i", 0.0426, 0, 0.3233], ["Te", "4i", 0.3354, 0, 0.3283], ["Te", "4i", 0.3477, 0, 0.9453]], "relaxed_in": "SCAN", "starting_structure": "a measured one from the Crystallography Open Database"}, "notes_on_the_results": {"notes": ["The electrons did not reach self-consistency in VASP."]}, "run_times": {"this_calculation": ["VASP, SCAN forces in one displaced cell for Γ phonons, 13 runs (12 atoms, 60 k-points): 9.6 min to 1.8 h each on 16 vCPUs, summing to 9.3 h.", "VASP, SCAN forces in one displaced cell for Γ phonons, with its SCF unconverged (12 atoms, 60 k-points): 1.8 h on 16 vCPUs (AMD EPYC).", "Together these used 178 vCPU-hours."]}}